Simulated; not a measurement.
{"formula": "TiNb6Rh", "space_group": "Cmmm", "property": "magnetic ground state among collinear orders", "method": {"name": "r²SCAN", "program": "dft", "known_error": "On metals with no moment on V to Ni or in an f shell in our tests, it told rightly whether a magnet has a net moment or is an antiferromagnet in 4 of 7, gave moments to 7 of 18 that have no magnetic order, and made weak magnets' moments several times too large. Its competing phases and elements may have used any of our builds. Put on one zero, their energies agreed within 0.13 meV per atom in nine of ten, but about one magnetic run in fifty ended in another state."}, "notes": ["The moments are spins alone, and a site's is that within a sphere whose radius is about 0.4 of its atom's shortest bond.", "A label such as Nb1 counts that element's sites, in the structure's order."], "caution": "Some of these results are doubtful; see the notes after them.", "values": {"magnetic_order": "ferromagnetic", "kind_of_order_is_decided_in_this_method": false, "net_moment_μB_per_formula_unit": 0.78, "magnetisation_T": 0.066, "site_moments_μB": {"Ti": 0.36, "Nb1": 0.05, "Nb2": 0.07}, "spin_polarisation_at_fermi_level_percent": -5, "list_of_orders": [{"order": "parallel spins", "energy_meV_per_magnetic_atom": 0}, {"order": "spins opposed in none of the Ti–Ti pairs at 4.60 Å and half at 5.61 Å", "energy_meV_per_magnetic_atom": 1.3}, {"order": "spins opposed in all of the Ti–Ti pairs at 4.60 Å and half at 5.61 Å", "energy_meV_per_magnetic_atom": 2.3}, {"order": "no moments", "energy_meV_per_magnetic_atom": 8.9}]}, "structure": {"cell": {"a": 6.545, "b": 9.119, "c": 4.606}, "sites": [["Ti", "2a", 0, 0, 0], ["Nb", "4e", 0.25, 0.25, 0], ["Nb", "4h", 0.2529, 0, 0.5], ["Nb", "4j", 0, 0.246, 0.5], ["Rh", "2b", 0.5, 0, 0]], "relaxed_in": "r²SCAN", "starting_structure": "a calculated one from the Alexandria database"}, "ground_state": {"method": "r²SCAN", "program": "dft", "energy_above_hull_meV_per_atom": 78}, "notes_on_the_results": {"notes": ["By their coarse meshes of k-points, the list's energies can be several meV off.", "The polarisation is averaged over about 0.1 eV, and is negative since it favours the minority spin.", "The magnetic order is undecided, since the lowest states are too close to rank with confidence. One of them has opposed spins and no net moment, and the values are for another. DFT often gives a metal weak moments that the real one lacks, so this one's may not be real.", "This is the lowest state found from seven collinear starts. The list's distances and energies, per Ti, are from rougher runs with fewer k-points, on the structure relaxed from parallel spins. With the two compared states relaxed and with the full k-points, the best other state lies 1.1 meV per Ti higher."]}}